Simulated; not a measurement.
{"formula": "Sr2Zr7O16", "space_group": "R-3", "property": "point defect", "of": {"defect": "N on O's site", "site": ["O", "6c", 0, 0, 0.4283]}, "method": {"name": "r²SCAN supercell at one k-point, searched from several starting structures in PBEsol, relaxed in VASP, given its energies by single points in our DFT code, corrected for its size, and set against HSE06's band edges", "program": "VASP 6.6.1 for the supercells' structures, with our DFT code for their energies, our DFT code for the band edges and the permittivity, and pydefect 0.10.1 for the correction", "known_error": "Twenty-four acceptors' levels were 0.26 eV from measured ones on average, and mostly too deep; formation energies were 0.5 eV off for Schottky and Frenkel pairs, nearly all in halides, and a like calculation of neutral oxygen vacancies was 0.8 eV off. All those tests but the oxygen vacancies' had VASP's energies for the supercells, and not our DFT code's. The cells weren't relaxed again in our DFT code, which would usually change the energies only slightly."}, "notes": ["The remaining notes are on the crystal's structure and ground state.", "The gap in r²SCAN is typically 20 to 30% too narrow, by our tests."], "structure": {"cell": {"a": 6.417, "c": 26.833}, "sites": [["Sr", "6c", 0, 0, 0.3335], ["Zr", "3a", 0, 0, 0], ["Zr", "18f", 0.0015, 0.3715, 0.885], ["O", "6c", 0, 0, 0.2367], ["O", "6c", 0, 0, 0.4283], ["O", "18f", 0.0057, 0.2802, 0.9577], ["O", "18f", 0.0135, 0.2898, 0.1367]], "relaxed_in": "r²SCAN", "starting_structure": "a calculated one from the Materials Project"}, "values": {"host_band_gap_eV": 5.67, "stable_charges": [3, 2, 1, -1], "further_charges_may_be_stable": true, "transition_levels": [{"charges": "+3/+2", "above_valence_band_eV": null, "below_conduction_band_eV": null}, {"charges": "+2/+1", "above_valence_band_eV": 1.72, "below_conduction_band_eV": 3.94}, {"charges": "+1/-1", "above_valence_band_eV": 2.1, "below_conduction_band_eV": 3.57}], "formation_energy_with_fermi_level_at_valence_band_top_eV": {"+3": null, "+2": null, "+1": 0.03, "0": 2.65, "-1": 4.22}, "formation_energy_with_fermi_level_in_mid_gap_eV": 1.38, "growth_for_these_energies": {"favours_the_defect": "most", "chemical_potentials_from_elements_at_0_K_eV": {"N": -1.03, "O": -4.18}, "in_equilibrium_with": ["N₂ gas at 1000 K and 1 bar", "solid SrZrO₃ from the Materials Project", "solid Zr₂ON₂ from the Materials Project"]}, "unpaired_electrons": {"+3": null, "+2": null, "+1": 0, "-1": 0}}, "ground_state": {"method": "r²SCAN", "program": "our DFT code", "energy_above_hull_meV_per_atom": 0, "magnetic_order": "none"}, "notes_on_the_results": {"notes": ["Charges from +3 to −1 were calculated, in a supercell of 75 atoms whose images lie 9.7 Å apart. There, at one mean-value k-point, away from Γ, VASP relaxed 18 defect structures with PBEsol, and then, with r²SCAN, the best at each charge that the defect held. A relaxation stops, often at its first step in the second functional, once it is predicted to gain under 4 meV more in the first or 8 meV in the second, and that gain is counted. One that runs out of steps may have up to 50 meV left. The size correction (after Kumagai and Oba) uses a static permittivity of 20 to 22 by axis. Of three sites it is on the one that is lowest at a charge of −1, by 0.06 and 0.42 eV in PBEsol. Its other charges were started only there, and on another site its levels may differ. Of the four sites that O has, only three were calculated.", "Aligned by the mean electrostatic potential, HSE06's valence-band top lies 0.72 eV below r²SCAN's, and its conduction-band bottom 0.38 eV above r²SCAN's, whose gap is 4.57 eV with the supercell's settings. Unless it is said below, a deep level stays put while those edges move, so its depth changes by that edge's shift.", "The formation energies and levels are from single points in our DFT code with r²SCAN, at the same k-point, on the structures that VASP relaxed: the perfect cell's and the defect's at charges of +3, +2, +1, 0 and −1. The elements' energies are our DFT code's too, as the chemical potentials are. The structures, the spins and the orbitals that decide which states count are VASP's. So are r²SCAN's own gap and band edges above.", "The level (+1/−1) takes more than one electron at once (negative U), and there the charge 0 lies 0.53 eV higher.", "At a charge of −1, it has 3 Zr at 2.05 Å, 1 Sr at 2.52 Å and 3 O at 2.60 Å, where O had 3 Zr at 2.11 Å, 3 O at 2.52 Å and 1 Sr at 2.54 Å. At a charge of +1, it has 1 O at 1.48 Å and 2 Zr at 2.09 Å, where O had 3 Zr at 2.11 Å, 3 O at 2.52 Å and 1 Sr at 2.54 Å (of which 1 Sr is now 3.88 Å away, 1 Zr is now 3.48 Å away and 2 O are now 2.80 to 2.97 Å away), and lies 1.6 Å off the site. At a charge of +2, with one unpaired electron and 81% of the atoms' spin on one N and one O, it has 1 O at 1.36 Å and 2 Zr at 2.14 Å, where O had 3 Zr at 2.11 Å, 3 O at 2.52 Å and 1 Sr at 2.54 Å (of which 1 Sr is now 3.62 Å away, 1 Zr is now 3.50 Å away and 2 O are now 2.82 to 3.01 Å away), and lies 1.5 Å off the site. At a charge of +3, it has 2 O at 1.42 to 1.54 Å, 1 Zr at 2.11 Å and 1 Sr at 2.73 Å, where O had 3 Zr at 2.11 Å, 3 O at 2.52 Å and 1 Sr at 2.54 Å (of which 2 Zr are now 2.35 to 3.56 Å away and 2 O are now 3.07 to 3.11 Å away), and lies 1.3 Å off the site.", "N₂ and O₂ are taken as no richer than at 1000 K and 1 bar, and all else is at 0 K. With the Fermi level near enough to the valence-band top, or less than 1.45 eV below the conduction-band bottom, its energy is below zero, so it would form until it had pushed the Fermi level back.", "The charge +2 came out stable by no more than this method's error, so it may not be stable at all. No charge more positive than +3 was calculated, though it may reach one, so a level may be missing, and the formation energy too high. Only the nearest neighbours are listed, so longer bonds may be left out. HSE06 often makes so wide a gap too narrow, by a few tenths of an eV or, in the widest, by over 2 eV, so levels may lie further from one edge or both than is given, and one just inside the true gap may be missed. The edges' error also passes into the formation energies of charged states, and of those with a shallow or localised carrier.", "With two or more holes, this defect may have a lower structure than the search found, since the atoms around it can then bond or move in more ways than were tried. So the values that this is likeliest to change aren't given, and the others are for the structures that were found."]}, "run_times": {"this_property": ["Our DFT code, r²SCAN single point (25 atoms, 32 k-points): 5 s on 4 vCPUs (AMD EPYC 9R45).", "Our DFT code, HSE06 single point with band energies (25 atoms, 25 k-points, bands at 3 k-points): 96 s on 16 vCPUs (AMD EPYC).", "Our DFT code, r²SCAN single point with band energies (25 atoms, 81 k-points, bands at 4 k-points): 15 s on 4 vCPUs (Intel Xeon 6975P-C).", "Our DFT code, r²SCAN DFPT Γ-point phonons, permittivity and Born charges with their ground state (25 atoms, 32 k-points, further k-points of its own for the field's response): 51 s on 16 vCPUs (AMD EPYC).", "pydefect, finite-size charge corrections, 21 runs: 2 to 4 s each on 4 vCPUs (AMD EPYC), summing to 50 s.", "Our DFT code, r²SCAN single point, 6 runs (75 atoms, 1 k-point): from 10 s to 53 s (spin-polarised) on 4 vCPUs (Intel Xeon), summing to 3.0 min.", "Its runs, timed or not, include those on the perfect crystal, and any on an element, but not those behind its hull of competing phases."]}}